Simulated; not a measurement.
{"step": "C2H6* → 2 CH3*", "face": "CoSi₂(110)", "about": "Part of a network of reactions for the thermal atomic layer deposition of CoSi2 on itself. The slab was cut from the crystal at rev-vdW-DF2's lattice (a = 5.349 Å), and is 7.6 Å thick, with its lowest 60% of atoms held and Co and Si outermost. In rev-vdW-DF2 its surface energy is 16% above that of the lowest face that was tried, (111), at chemical potentials midway between those of the film's equilibria with its two neighbouring solids. In rev-vdW-DF2's tests of this slab with Cl, CO and an adatom, a finer k-mesh than the energies' moved an energy of adsorption by up to 0.03 eV (1.8%), a wider cell (where the site was the same) by 0.02 eV (1.3%), and more held layers by 0.03 eV (1.8%), where the percentages are of those energies' mean size.", "method": "Plane-wave PAW DFT in our DFT code. rev-vdW-DF2 made the structures and vibrations, from starts that learned potentials proposed, and r²SCAN+rVV10, optB88-vdW and RPBE are single points on those structures. optB88-vdW is close kin to rev-vdW-DF2, so their agreement shows little, and RPBE has no dispersion, so it binds large fragments too weakly. A star marks what is adsorbed. Each fragment is alone in its cell on a clean face, where a film that grows is crowded and rough. Energies are electronic, with no zero-point energy unless they say so. The slab is Co30Si60, with its lowest 54 atoms held, in a cell of 1.21 nm² by 25 Å, with a dipole correction. Its k-mesh is 2×2 shifted for structures and 3×3 shifted for energies, which are extrapolated from a Gaussian smearing of 0.2 eV. Each energy had a search for lower electronic states. rev-vdW-DF2's also tested for a magnet, and the other methods have spin only where it found one. Wavenumbers are with the slab held still, so by the reduced mass the stretch of a bond to one of its atoms is too low, by up to about half where that atom is much the lighter. Reactants and products are each at their lowest found, and apart, from runs that aren't among those timed here. Free molecules and solids were relaxed in rev-vdW-DF2 too, in cells and meshes of their own, and each method has one cutoff for them and the slab. Atoms count as bonded within 1.22 times the sum of their covalent radii plus 0.1 Å, and hollows of different stacking aren't told apart.", "search": "The learned potential PET-MAD began 18 scans and 40 guesses with the bonds half made, and refined the lowest, which it also tried at 24 other places. Another learned potential climbed from 32 copies of the lowest tops. DFT tried 3 of the lowest paths, and a lower one may exist. Moves between sites and conformers are taken to be faster than the step. One calculator jumped between all these structures, which is the likely cause of any warning on its trajectory's energy.", "known_errors": ["Against 15 barriers of small molecules on Ru, Rh, Ir and NiAl, derived from measurements (three are those of functionals that match molecular beams, one of them RPBE), the mean absolute error was 0.41 eV (46% of the mean size) in rev-vdW-DF2, 0.50 (55%) in r²SCAN+rVV10, 0.35 (39%) in optB88-vdW and 0.16 (18%) in RPBE. On average rev-vdW-DF2 put the 7 from the gas 0.56 eV (77%) too low, the 5 splittings on the surface 0.29 eV (31%) too low and the 3 recombinations 0.28 eV (22%) too high. In rev-vdW-DF2, 29 differences between them of over 0.2 eV (0.87 on average) were 58% off, and 86% had the right sign. So rev-vdW-DF2 missed our pass mark (0.2 eV and 25%, with differences under 50% off and 85% right in sign). RPBE met it. Trends between faces are barely tested. No measured case had a halogen, a precursor or a large ligand, or was on Mo or a silicide.", "A random 162 steps were searched again on PET-MAD alone, about three times as hard and from another seed. In rev-vdW-DF2 its top was over 0.1 eV lower (about 14% of a typical barrier) in 24, and that much higher in 11. Only 10 of the lower ones were converged saddles that lead to the products, and those were at most 0.5 eV lower.", "As a test of the program alone, VASP made r²SCAN+rVV10 single points on the same structures for 1099 steps of smaller fragments without spin. Its barriers differed from our DFT code's by a mean 0.004 eV (0.6% of their mean size), and by at most 0.03."], "outcome": "The top is a saddle that was converged on DFT's forces, with a negative curvature along its mode. DFT relaxations from its two sides gave the structures before and after it. Those could stop at 0.05 eV/Å, so either may be a shelf and no true minimum.", "top_above_the_reactants_eV": {"rev-vdW-DF2": 2.43, "r²SCAN+rVV10": 2.49, "optB88-vdW": 2.5, "RPBE": 2.76, "range": "0.33 eV, 13% of their mean size (0.07 eV without RPBE)"}, "top_above_the_free_molecule_eV": {"rev-vdW-DF2": 2.17, "r²SCAN+rVV10": 2.18, "optB88-vdW": 2.18, "RPBE": 2.89, "range": "0.72 eV, 31% of their mean size (0.01 eV without RPBE)", "signs": "agree"}, "reaction_energy_eV": {"rev-vdW-DF2": -0.11, "r²SCAN+rVV10": -0.25, "optB88-vdW": -0.13, "RPBE": 0.15, "range": "0.40 eV, 250% of their mean size (0.14 eV without RPBE)", "signs": "differ, but only by RPBE's"}, "rates": {"about": "By transition-state theory, at kT/h over the highest in free energy of the top and the two sides, with no tunnelling, diffusion or count of equivalent paths. Where two fragments meet, a constant is per site, and is to be multiplied by both coverages. The adsorbate's atoms vibrate harmonically on a rigid slab, with imaginary modes and those under 50 cm⁻¹ raised to that, which understates the entropy of what is loosely bound.", "°C": [200, 300, 400], "forward": {"rev-vdW-DF2_zero_point_change_to_the_top_eV": -0.07, "rev-vdW-DF2_prefactor_over_the_top_at_300_°C_per_s": "1.3e+11", "log10_rate_constant_per_s": {"rev-vdW-DF2": [-14.1, -9.7, -6.6], "r²SCAN+rVV10": [-14.7, -10.2, -7.0], "optB88-vdW": [-14.8, -10.3, -7.1], "RPBE": [-17.6, -12.6, -9.0], "range": [3.5, 2.9, 2.4], "range_without_RPBE": [0.7, 0.6, 0.5]}}, "backward": {"rev-vdW-DF2_zero_point_change_to_the_top_eV": 0.0, "rev-vdW-DF2_prefactor_over_the_top_at_300_°C_per_s": "4.0e+12", "log10_rate_constant_per_s": {"rev-vdW-DF2": [-14.5, -9.8, -6.4], "r²SCAN+rVV10": [-16.6, -11.5, -7.9], "optB88-vdW": [-15.4, -10.5, -7.1], "RPBE": [-15.2, -10.3, -6.9], "range": [2.1, 1.7, 1.5], "range_without_RPBE": [2.1, 1.7, 1.5]}}, "from_the_gas": {"about": "Of an ideal gas that is trapped at every collision, and then either leaves or takes this step, on 15 sites a nm².", "collisions_per_site_and_s_at_10_Pa": [15000.0, 13000.0, 12000.0], "log10_chance_per_collision": {"rev-vdW-DF2": [-25.8, -21.7, -18.8], "r²SCAN+rVV10": [-25.9, -21.8, -18.8], "optB88-vdW": [-25.9, -21.8, -18.9], "RPBE": [-33.5, -28.0, -24.2], "range": [7.7, 6.3, 5.4], "range_without_RPBE": [0.1, 0.1, 0.1]}}}, "in_rev-vdW-DF2": {"apart": {"C2H6*": "no bond to the slab", "CH3*": "C to 1 Si"}, "along_the_path": {"before": {"eV_against_the_top_on_the_structures_mesh": -2.44, "parting_C1–C5_Å": 1.52, "bonded": "no bond to the slab"}, "top": {"eV_against_the_top_on_the_structures_mesh": 0.0, "parting_C1–C5_Å": 2.02, "bonded": "C to 1 Co (×2)"}, "after": {"eV_against_the_top_on_the_structures_mesh": -2.57, "parting_C1–C5_Å": 4.44, "bonded": "C to 1 Co and 1 Si; C to 1 Si"}}, "at_the_top": {"bonds_to_the_slab_Å": {"C1–Co(s)": [2.16], "C5–Co(s)": [2.22]}, "own_bonds_Å": {"C1–H2": 1.09, "C1–H3": 1.1, "C1–H4": 1.09, "C5–H6": 1.1, "C5–H7": 1.1, "C5–H8": 1.11}, "bader_charge_e": -0.13, "bader_charges_e": {"C1": -0.15, "H2": 0.03, "H3": 0.04, "H4": 0.03, "C5": -0.16, "H6": 0.02, "H7": 0.03, "H8": 0.02}, "work_function_eV": {"clean": 5.09, "with_it": 4.61}, "d_band_centre_of_the_bonded_atoms_when_clean_eV": -1.17, "largest_move_of_a_slab_atom_Å": 0.31, "wavenumbers_cm-1": "600i 90 116 135 250 296 336 365 676 786 853 864 1186 1218 1382 1390 1410 1418 2813 2917 2969 3030 3035 3091", "structure_Å": "C1 0.00 0.00 2.40; H2 -0.37 0.95 2.80; H3 1.00 0.14 1.97; H4 0.08 -0.76 3.18; C5 -1.78 -0.84 1.93; H6 -1.59 -1.79 2.43; H7 -2.22 -0.12 2.64; H8 -2.56 -1.02 1.17; Co(s) -0.40 -0.26 0.29"}}, "notes": ["In RPBE the reactant lies above the free molecule at this structure, so that method's rates here mean little.", "No barrier was sought between the gas and its adsorbed state."], "run_times": ["a search for a fragment's poses with the learned potential PET-MAD (98 atoms): 416 s on 16 vCPUs (Intel Xeon).", "a search for a step's saddles with the learned potential PET-MAD (98 atoms): 2,478 s on 16 vCPUs (Intel Xeon).", "rev-vdW-DF2 search for a saddle and its ends in our DFT code, with the learned potential PET-MAD choosing the steps, 2 runs (98 atoms): 1,132 to 1,695 s each on 16 vCPUs (Intel Xeon).", "rev-vdW-DF2 relaxation of a slab in our DFT code (90 atoms): 25 s on 16 vCPUs (AMD EPYC).", "rev-vdW-DF2 single point on a slab in our DFT code, with a search for lower electronic states, 3 runs (90 to 98 atoms): 59 to 470 s each on 16 vCPUs (AMD EPYC, Intel Xeon).", "r²SCAN+rVV10 single point on a slab in our DFT code, with a search for lower electronic states, 2 runs (90 to 98 atoms): 132 to 155 s each on 16 vCPUs (AMD EPYC).", "optB88-vdW single point on a slab in our DFT code, with a search for lower electronic states, 2 runs (90 to 98 atoms): 73 to 154 s each on 16 vCPUs (AMD EPYC, Intel Xeon).", "RPBE single point on a slab in our DFT code, with a search for lower electronic states, 2 runs (90 to 98 atoms): 38 to 60 s each on 16 vCPUs (AMD EPYC, Intel Xeon).", "searches for saddles and their ends with a learned potential, and not DFT (98 atoms): 38 s on one shared H100.", "rev-vdW-DF2 force constants of an adsorbate by finite differences in our DFT code, 2 runs (98 atoms): 673 to 980 s each on 16 vCPUs (AMD EPYC, Intel Xeon)."]}